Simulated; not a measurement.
{"formula": "Y3CuO6", "space_group": "P-1", "property": "point defect", "of": {"defect": "interstitial O"}, "method": {"name": "HSE06 supercell at one k-point, with the atoms held where r²SCAN left them after a search in PBEsol, and corrected for its size", "program": "VASP 6.6.1, with our DFT code for the band gap and the permittivities, and pydefect 0.10.1 for the correction", "known_error": "This sort of defect wasn't checked systematically, but donors' levels deeper than 0.1 eV were 0.3 eV from measured ones on average, and anion vacancies' 0.5 eV."}, "notes": ["Charges from 0 to −2 were calculated, in a supercell of 60 atoms whose images lie 9.9 Å apart. There, at one mean-value k-point, away from Γ, VASP relaxed nine defect structures with PBEsol, and then, with r²SCAN, the best at each charge that the defect held. A relaxation stops, often at its first step in the second functional, once it is predicted to gain under 4 meV more in the first or 8 meV in the second, and that gain is counted. One that runs out of steps may have up to 50 meV left. The size correction (after Kumagai and Oba) uses a static permittivity of 12 to 21 by axis.", "Only its likeliest places were calculated, so a lower one may have been missed. Only the nearest neighbours are listed, so longer bonds may be left out.", "The remaining notes are on the crystal's structure and ground state.", "In our tests on oxides and fluorides of Cu or Ag that is beyond divalent, the gap in r²SCAN was typically 45 to 65% narrower than HSE06's, which may itself be too wide."], "caution": "Some of these results are doubtful; see the notes after them.", "structure": {"cell": {"a": 3.579, "b": 5.394, "c": 6.826, "alpha": 91.11, "beta": 102.29, "gamma": 91.53}, "sites": [["Y", "1a", 0, 0, 0], ["Y", "2i", 0.3908, 0.468, 0.73], ["Cu", "1b", 0, 0, 0.5], ["O", "2i", 0.1236, 0.8049, 0.302], ["O", "2i", 0.1499, 0.2904, 0.388], ["O", "2i", 0.4798, 0.7428, 0.9788]], "relaxed_in": "r²SCAN", "starting_structure": "a calculated one from the Open Quantum Materials Database"}, "values": {"host_band_gap_eV": 2.26, "stable_charges": [0, -2], "further_charges_may_be_stable": true, "transition_levels": [{"charges": "0/-2", "above_valence_band_eV": 2.02, "below_conduction_band_eV": 0.24}]}, "ground_state": {"method": "r²SCAN", "program": "our DFT code", "energy_above_hull_meV_per_atom": 20, "magnetic_order": "none"}, "notes_on_the_results": {"notes": ["VASP then ran HSE06 on three of the defect's structures and on the perfect cell, with the atoms held. Those are the states that were stable in r²SCAN or might become so, and the hybrid hasn't tested any other charge. The valence-band top is the perfect cell's highest level, moved by r²SCAN's step from its k-point to the true top, and the gap of 2.3 eV is HSE06's by our DFT code.", "As the Fermi level rises through the gap, the defect's charge goes from 0 to −2. (0/−2) lies 2.02 eV above the valence-band top and 0.24 eV below the conduction-band bottom. It takes more than one electron at once, but there the charge −1 lies 0.05 eV higher, so near that a negative U isn't shown. No positive state was found to be stable in the gap.", "Counting from the valence-band top, the study from r²SCAN's energies, in the same gap, has (0/−1) at 1.77 eV; (−1/−2) at 2.00 eV.", "At a charge of −2, it has 6 Y at 2.42 to 2.45 Å and 8 O at 2.48 to 2.84 Å. At a charge of 0, it has 1 O at 1.50 Å.", "At a charge of 0, HSE06 leaves a force of 0.9 eV/Å, net of any in the perfect cell, on an atom, so that state might gain up to some tenths of an eV by relaxing.", "No run was made at a positive charge, since the search stops where PBEsol shows no level of the defect's own for more holes, so such a state isn't ruled out. That near the conduction-band bottom, and at so high a charge, (0/−2) may not lie in the gap at all, given the error of the correction for the cell's size. Not every starting structure settled in the search for a distortion that traps a hole at a charge of −2, so a lower state at a charge of −1 may have been missed.", "In the study in r²SCAN, the last electron at a charge of −2 is bound hardly more deeply, if at all, than one that traps itself in the perfect crystal, which gains at least 0.42 eV with its self-interaction avoided. So it may belong or pass to the host, and that charge may not be stable."]}, "run_times": {"this_property": ["Our DFT code, r²SCAN single point (10 atoms, 84 k-points): 9 s on 4 vCPUs (AMD EPYC).", "Our DFT code, HSE06 single point with band energies (10 atoms, 128 k-points, bands at 1 k-point): 2.6 min on 16 vCPUs (AMD EPYC).", "Our DFT code, r²SCAN single point with band energies (10 atoms, 144 k-points, bands at 4 k-points): 10 s on 4 vCPUs (AMD EPYC).", "Our DFT code, r²SCAN DFPT Γ-point phonons, permittivity and Born charges with their ground state (10 atoms, 192 k-points, further k-points of its own for the field's response): 38 s on 16 vCPUs (Intel Xeon).", "pydefect, finite-size charge corrections, 11 runs: 2 to 3 s each on 4 vCPUs, summing to 26 s.", "Its runs, timed or not, include those on the perfect crystal, and the semilocal search for the defect's structures."]}}